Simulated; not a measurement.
{"formula": "Ni2GeO4", "space_group": "Fd-3m", "property": "thermal expansion", "method": {"name": "the quasi-harmonic approximation to first order (Grüneisen's relation), by finite displacements in r²SCAN+U", "program": "The DFT code for the forces and stresses, with our own scripts for the phonons and their sums", "known_error": "In our test of r²SCAN on 31 insulators without moments, mostly simple and all bonded in three dimensions, the mean coefficient near 300 K was typically 9% from the measured one, and nine in ten were within 20%."}, "notes": ["The phonons are frozen waves at one special wavevector, in a supercell of 28 atoms, with the crystal pulled and pushed by up to 0.8%.", "The modes and the stiffness are kept as at 0 K, so above 300 K a real crystal's coefficient usually rises further than these do.", "The full quasi-harmonic approximation, which lets the crystal soften as it swells and here, as a simplification, takes each frequency as a straight line in the strain, tends to overshoot in insulators.", "In our test, a finer set of wavevectors typically moved the Grüneisen parameter of a group of modes by under 0.1, but by up to 0.4, and its mean frequency by up to 6%.", "The listed modes are at the volume of 0 K, and their Grüneisen parameters are for pressure from all sides. A single mode's is less sure than a group's, above all at a low frequency.", "Left out are defects, melting and other changes of phase, and any anharmonicity beyond the modes' shift with strain.", "The spins are held in their order of 0 K at every temperature, so the change of volume as that order is lost, as in Invar, is left out too, as is their heat capacity.", "A mean coefficient is over the directions, and at one temperature unless a range is named. The bulk moduli are Reuss's bound. Those at 0 and 300 K are the static lattice's at those temperatures' volumes, so they have only the softening that comes from swelling. The modes are grouped by frequency, and their Grüneisen parameters are weighted by heat capacity. Those, the thermal pressures and any compliances are at the volume of 0 K with zero-point motion, and the mean coefficient is the thermal pressure over three times the modulus there.", "The remaining notes are on the crystal's structure and ground state.", "In our tests on oxides of divalent Mn or Ni, the gap in r²SCAN with a U was mostly too narrow, by up to 1.8 eV.", "r²SCAN+U can choose the wrong magnetic order, or give one to a crystal that really has none."], "caution": "The crystal's structure or ground state is in some doubt; see the notes after the results.", "structure": {"origin_choice": 2, "cell": {"a": 8.239}, "sites": [["Ni", "16c", 0, 0, 0], ["Ge", "8b", 0.375, 0.375, 0.375], ["O", "32e", 0.2503, 0.2503, 0.2503]], "relaxed_in": "r²SCAN+U (U = 2.4 eV on Ni)", "starting_structure": "a calculated one from the Materials Project"}, "values": {"mean_linear_expansion_at_300_K_1e-6_per_K": 6.0, "mean_linear_expansion_by_temperature_1e-6_per_K": {"100 K": 1.6, "200 K": 4.4, "300 K": 6.0, "400 K": 6.8, "500 K": 7.3, "700 K": 7.8, "1000 K": 8.1, "1300 K": 8.2}, "mean_linear_expansion_from_300_to_1000_K_1e-6_per_K": 7.5, "fully_quasi_harmonic_expansion_at_300_K_1e-6_per_K": 6.1, "mean_gruneisen_parameter_at_300_K": 1.18, "mean_frequency_by_third_of_the_modes_cm-1": {"lowest": 191, "middle": 366, "highest": 599}, "gruneisen_parameter_by_third_of_the_modes": {"lowest": 0.9, "middle": 1.4, "highest": 1.4}, "part_of_mean_expansion_by_third_of_the_modes_1e-6_per_K": {"lowest": 1.9, "middle": 2.4, "highest": 1.6}, "thermal_pressure_at_300_K_MPa_per_K": 3.6, "zero_point_swelling_percent_of_volume": 0.75, "volume_at_300_K_Å3_per_atom": 10.09, "density_at_300_K_g_per_cm3": 5.97, "static_bulk_modulus_GPa": 208, "bulk_modulus_at_0_K_GPa": 202, "bulk_modulus_at_300_K_GPa": 200, "heat_capacity_at_constant_pressure_at_300_K_J_per_K_mol_atoms": 18.7, "specific_heat_at_300_K_J_per_g_K": 0.516, "calculated_wavevectors": [{"at": "X", "modes_as_cm-1_and_gruneisen_parameter": [[137, 0.1], [137, 0.1], [149, 0.4], [149, 0.4], [183, 1.08], [183, 1.08], [196, 0.32], [197, 0.35], [204, 1.56], [206, 1.61], [220, 1.11], [220, 1.11], [249, 1.93], [249, 1.94], [279, 1.25], [279, 1.25], [294, 1.64], [294, 1.64], [337, 1.34], [338, 1.33], [400, 1.61], [400, 1.61], [402, 1.32], [402, 1.32], [408, 1.29], [408, 1.29], [439, 1.16], [440, 1.16], [449, 1.28], [450, 1.29], [484, 1.16], [485, 1.16], [506, 0.88], [506, 0.88], [645, 1.82], [645, 1.82], [657, 1.75], [657, 1.75], [717, 1.42], [717, 1.41], [733, 1.45], [734, 1.44]]}]}, "measured": ["Measured: bulk modulus 203 GPa."], "ground_state": {"method": "r²SCAN+U", "program": "dft", "energy_above_hull_meV_per_atom": 0, "magnetic_order": "antiferromagnetic"}, "notes_on_the_results": {"notes": ["The wavevectors were chosen by the learned potential PET-OMat, which gives 7.1 × 10⁻⁶/K for the mean coefficient, on a structure that the potential relaxed and DFT didn't. In our tests such a set typically missed a denser one's mean coefficient by 1%, and one time in ten by 4%.", "No mode at these wavevectors has a negative Grüneisen parameter.", "In DFT the crystal has no imaginary mode at the wavevectors that were calculated for these numbers, near the volume that zero-point motion gives it. It is stable throughout the zone in the learned potential PET-OMat, on a structure that the potential relaxed and DFT didn't.", "A separate calculation of its harmonic spectrum, by frozen waves, found no imaginary mode at its own wavevectors.", "The remaining notes are on the crystal's structure and ground state.", "Learned potentials relaxed some other structures of this formula and put them higher, and DFT didn't calculate them, so one may still be lower."]}, "run_times": {"this_property": ["The learned potential PET-OMat, relaxation, and quasi-harmonic phonons in supercells (14-atom unit cell): 65 s on 4 vCPUs (Intel Xeon).", "r²SCAN+U single point, 34 runs (28 atoms, spin-polarised): from 13 s (96 k-points) to 47 s (60 k-points) on 16 vCPUs (AMD EPYC), summing to 14 min.", "Together these used 3.8 vCPU-hours."]}}